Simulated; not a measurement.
{"formula": "VNiAl2", "space_group": "P4/mmm", "property": "plasma frequency and Fermi velocity", "method": {"name": "r²SCAN", "program": "The DFT code and BoltzTraP2 26.3.1", "known_error": "In our tests on 28 metals, its plasma frequencies missed the measured ones by 13% in the median and were mostly too high, most of all in the magnets Fe and FeSn, at 1.7 and 2.6 times the measured."}, "notes": ["BoltzTraP2 interpolated the bands from 192 irreducible k-points. The sums over the Fermi surface are at 300 K, without spin–orbit coupling. The plasma frequency is Drude's, unscreened. All electrons are taken to have one mean free path λ, which isn't calculated. Correlations that make electrons heavier are left out.", "These are the figures of the magnetic order that is given, and can change much with that order."], "caution": "The crystal's structure or ground state is in some doubt; see the notes after the results.", "values": {"plasma_frequency_eV": 3.25, "rms_fermi_velocity_1e5_m_per_s": 3.78, "resistivity_times_mean_free_path_1e-16_ohm_m2": 18.4, "lowest_plasma_frequency_eV": 3.19, "highest_plasma_frequency_eV": 3.36, "resistivity_times_mean_free_path_along_best_axis_1e-16_ohm_m2": 18.2, "resistivity_times_mean_free_path_along_worst_axis_1e-16_ohm_m2": 18.9}, "structure": {"cell": {"a": 2.737, "c": 7.03}, "sites": [["V", "1a", 0, 0, 0], ["Ni", "1b", 0, 0, 0.5], ["Al", "2h", 0.5, 0.5, 0.2818]], "relaxed_in": "r²SCAN", "starting_structure": "a calculated one from the Alexandria database"}, "ground_state": {"method": "r²SCAN", "program": "dft", "energy_above_hull_meV_per_atom": 20, "magnetic_order": "antiferromagnetic"}, "notes_on_the_results": {"notes": ["The plasma frequency is 3.19 eV in the ab plane and 3.36 along c, with a root mean square of 3.25. On their own k-mesh, these sums have 0.37 states per eV and atom at the Fermi level.", "The resistivity times λ is 18.2 × 10⁻¹⁶ Ω m² in the ab plane and 18.9 along c, with a harmonic mean of 18.4.", "The remaining notes are on the crystal's structure and ground state.", "Only some starts reach its moments, and DFT often gives such a metal moments that the real one lacks, so this one's may not be real."]}, "run_times": {"this_property": ["r²SCAN single point with band energies, 3 runs (8 atoms, 810 k-points, spin-polarised): from 6 s (bands at 84 k-points) to 11 s (bands at 192 k-points) on 16 vCPUs (AMD EPYC), summing to 27 s.", "BoltzTraP2, band interpolation and Boltzmann transport, 2 runs (8 atoms, 8 bands): 4 s (84 irreducible k-points) and 4 s (192 irreducible k-points) on 4 vCPUs (Intel Xeon).", "Together these used 7.7 vCPU-minutes."]}}